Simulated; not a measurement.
{"formula": "Sc2Sn", "space_group": "Pnma", "property": "a calculation that gave no result", "of": {"calculation": "the spins' linear response", "settings": {"transition": "Curie", "functional": "r2SCAN"}}, "method": {"name": "the spins' linear response, for the crystal as relaxed in r²SCAN", "program": "dft"}, "caution": "The crystal's structure or ground state is in some doubt; see the notes after the results.", "structure": {"cell": {"a": 6.287, "b": 4.588, "c": 9.56}, "sites": [["Sc", "4c", 0.0819, 0.25, 0.2086], ["Sc", "4c", 0.1607, 0.25, 0.5453], ["Sn", "4c", 0.1931, 0.25, 0.8695]], "relaxed_in": "r²SCAN", "starting_structure": "a calculated one from the Alexandria database"}, "ground_state": {"method": "r²SCAN", "program": "dft", "energy_above_hull_meV_per_atom": 43, "magnetic_order": "ferromagnetic", "kind_of_order_is_decided_in_this_method": false}, "notes_on_the_results": {"notes": ["The calculation in r²SCAN gave no ordering temperature. In this calculation the moments die, so there is nothing to couple.", "The remaining notes are on the crystal's structure and ground state.", "The magnetic order is undecided, since the lowest states are too close to rank with confidence. DFT often gives a metal weak moments that the real one lacks, so this one's may not be real."]}, "run_times": {"this_calculation": ["r²SCAN single point (12 atoms, 48 k-points, spin-polarised, light settings): 26 s on 4 vCPUs (AMD EPYC)."]}}